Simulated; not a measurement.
{"property": "capture of carriers at a defect's level", "host": "α-Al₂O₃", "formula": "Al2O3", "space_group": "R-3c", "defect": "Ca on a site of Al next to Si on a site of Al", "symbol": "Ca_Al–Si_Al", "level": "(-1/-2)", "method": "Every value is calculated by DFT, and not measured, in our plane-wave PAW DFT code. Each is under its method's name: the screened hybrid HSE06; DD-r²SCAN, which is r²SCAN with a share of 1/ε∞ = 0.322 of unscreened exact exchange; the middle-range hybrid HISS; or plain r²SCAN, whose gap is too narrow. The cell has 190 sites, on r²SCAN's lattice, with one mean-value k-point and smooth cutoffs centred on 510 eV (HSE06 and HISS) and 540 eV (DD-r²SCAN and r²SCAN). Each charge's start came from a search of many sites, shapes and spins in r²SCAN and HSE06, on an earlier build. HSE06 relaxed those starts. To find two states that a downhill path joins, one charge's structure is then given the other charge and relaxed. Each method relaxed both states at those spins, and followed each along the line through the minima, with closed shells kept unpolarised. Lower electronic states were searched for at both minima's structures, and not at the other points. The points take a looser SCF tolerance than the default, which moved a test's energy by under 0.2 meV. Where the carrier leaves its orbital on the defect, the difference of the two curves is extended as a straight line. Levels have Kumagai and Oba's correction (Phys. Rev. B 89, 195205), and count from that method's own band edges. The ions beyond the cell are added, as a second vibration that a point charge displaces, to the relaxation energies, Huang–Rhys factors, light, barriers and cross-sections. Cross-sections follow Alkauskas, Yan and Van de Walle (Phys. Rev. B 90, 075202), on each method's anharmonic curves. All take HSE06's electron–phonon coupling with the bands within 26 meV of the edge, uncorrected for the cell's charge, and a point charge's Sommerfeld factor at HSE06's harmonic mean mass. That analysis is by our own code. There is no spin–orbit coupling, dispersion term, vibrational entropy or narrowing of the gap by vibrations.", "lab_check": {"result": "This kind missed most of the marks that were set before it was compared with measurements. Only its levels passed. The figures are HSE06's, mostly for Si, Ge and GaN, and no gate oxide or silicon nitride was checked.", "levels": "Passed in HSE06 and DD-r²SCAN, and missed in the other two. 55 of 57 were found, and missed by 0.13 eV on average (10% of the gap), and by up to 0.67. DD-r²SCAN's missed by 0.13, HISS's by 0.18 and r²SCAN's by 0.28. Differences within a host missed by 0.14 eV, which is 90% of their mean size, though those over 0.2 eV had the right sign in 93% of pairs. The only three in oxides (Ga₂O₃ and ZnO) were all about 0.4 eV too shallow (34 to 71% of their depth). HSE06's gaps of GaN and AlN are 8% too narrow, and the other hybrids' 5 to 16% too wide. Oxides' gaps may be further off.", "relaxation_energies": "Missed. 20 were too large by 0.17 eV on average (53% of the measured mean), as an offset and not a factor, and the other hybrids' were larger still. In GaN about 0.07 eV of that comes from how the measured ones are defined. Changes within a host were good to 28%, and those over 0.1 eV had the right sign in 96% of pairs. Ten phonon energies were 37% too low, largely as they leave out the ions beyond the cell.", "light": "Missed. All 16 energies were too low, by 0.45 eV on average (17%; DD-r²SCAN's missed by 12% and HISS's by 11%) and by up to 1.3 in ZnO, though changes over 0.2 eV within a host all had the right sign. Ten widths in GaN were within 11% on average, but their order was unreliable.", "cross_sections": "Missed badly. 30 of 44 got a value. The 16 that release under three times their relaxation energy were off by a median factor of 10, and by up to 10⁵. The other 14 were off by a median factor of about 6,000, and by up to 10¹⁰ or more, nearly all too low, as were all 7 at attractive centres.", "barriers": "Missed. The cross-sections' own had a value for only 11, which missed by 0.02 eV on average, or as much as their size. Of the 16 classical barriers on the curves, 8 were under 0.1 eV, and the rest were 0.12 to 2.3 eV. So a high barrier or a small cross-section here doesn't show that the real capture is slow."}, "known_error": "A random sample, of 69 levels of 25 defects, was repeated in HSE06 in a cell about twice as large, at one k-point. In gaps over 2 eV the levels moved by 0.3% of the gap on average, the relaxation energies by 1.5% of their mean and the barriers by 5% of theirs. In narrower gaps those were 1.3%, 7% and 27%, the last mostly in a few cases. Cross-sections typically moved under twofold, but at worst by over 10⁵ (in Ge). By the later, fuller set of those repeats, about one in nine distances between the minima, and one in seven Huang–Rhys factors, moved by 10% or more. Searching 26 crossings in all coordinates changed their barriers by about 20% of their mean, and lowered 5 by over 0.1 eV. In a small cell, VASP's HSE06 repeated 172 sums of the two relaxation energies to 0.3% of their mean in the wider gaps, and to 0.5% in the narrower. In one more it ended in another electronic state, and was 55% higher. A barrier that rests on an extended curve is rough. Searching 61 defects again, with three times the random moves, found a lower state at 7 of their 183 stable charges (4%).", "definitions": "Q is the mass-weighted distance along the straight line from the higher charge's minimum (x = 0) to the lower's (x = 1). A charge's relaxation energy is its energy at the other's structure above its own minimum. Its phonon energy is from the cell's curvature along Q about that minimum, and its Huang–Rhys factor counts the phonons in its relaxation. A barrier on the curves is the least classical energy at which the two states meet, with the carrier at its band's edge. Tunnelling or a crossing off the line can make a real activation energy far lower, and a repulsive centre's field adds to it. Marcus's is (released − λ)²/4λ, for the mean relaxation energy λ, where the two are within twofold. A capture is inverted if it releases more than the final charge's relaxation energy. Light's energies are vertical ones, between the level and that band's edge. They're given where they lie in the gap and both charges keep the carrier on the defect, and don't show that it glows. A width is at half height, for a Gaussian. It takes one vibration along the line for all those in the cell, and so is narrower than they would give wherever soft and stiff ones both take part. A cross-section is for direct capture by many phonons alone, into one final structure, and is the coefficient over √(3kT/m), with the density-of-states mass. It leaves out capture through excited or hydrogen-like states, other vibrations, Auger capture and light, so a real one can be far larger. The carrier is taken to be in its band, though many oxides trap holes by themselves. A host's atom between the sites, with an empty site beside it, has sometimes just swung aside by about 1 Å, with its bonds whole. A small v is a vacancy.", "notes_with_values_in_HSE06_unless_they_name_another_method": ["Some of these results are doubtful; see the notes after them."], "band_gap_eV": {"HSE06": 8.11, "DD-r²SCAN": 10.15, "HISS": 9.45, "r²SCAN": 7.15}, "level_above_valence_band_eV": {"HSE06": 7.07, "DD-r²SCAN": 8.3, "HISS": 7.81, "r²SCAN": 6.43}, "distance_between_the_minima_u½Å": {"HSE06": 3.69, "DD-r²SCAN": 3.98, "HISS": 4.01, "r²SCAN": 3.68}, "longest_move_of_an_atom_Å": {"HSE06": 0.42, "DD-r²SCAN": 0.45, "HISS": 0.45, "r²SCAN": 0.42}, "part_of_each_relaxation_energy_from_ions_beyond_the_cell_eV": 0.39, "states": [{"charge": -1, "net_spin_μB": 1, "structure_in_HSE06": "One Ca lies on a 6-fold site of Al, with 6 O at 2.06 to 2.29 Å. One Si lies on a 6-fold site of Al, with 3 O at 1.67 to 1.75 Å. Those two atoms are 3.10 Å apart.", "relaxation_energy_eV": {"HSE06": 2.45, "DD-r²SCAN": 2.68, "HISS": 2.72, "r²SCAN": 2.43}, "phonon_energy_meV": {"HSE06": 40, "DD-r²SCAN": 40, "HISS": 40, "r²SCAN": 39}, "Huang_Rhys_factor": {"HSE06": 56.0, "DD-r²SCAN": 61.0, "HISS": 62.0, "r²SCAN": 55.0}}, {"charge": -2, "net_spin_μB": 0, "structure_in_HSE06": "One Ca lies on a 6-fold site of Al, with 6 O at 2.07 to 2.31 Å. One Si lies 0.45 Å from a 6-fold site of Al, with 3 O at 1.70 to 1.86 Å. Those two atoms are 3.22 Å apart.", "relaxation_is_a_rough_one_from_an_extended_curve_in": "r²SCAN", "relaxation_energy_eV": {"HSE06": 1.78, "DD-r²SCAN": 2.09, "HISS": 2.15, "r²SCAN": 1.79}, "phonon_energy_meV": {"HSE06": 41, "DD-r²SCAN": 43, "HISS": 43, "r²SCAN": 41}, "Huang_Rhys_factor": {"HSE06": 37.0, "DD-r²SCAN": 44.0, "HISS": 44.0, "r²SCAN": 38.0}}], "electron_capture": {"reaction": "Ca_Al–Si_Al(-1) + e⁻ → Ca_Al–Si_Al(-2)", "centre": "repulsive", "energy_released_eV": {"HSE06": 1.04, "DD-r²SCAN": 1.85, "HISS": 1.63, "r²SCAN": 0.72}, "barrier_on_the_curves_eV": {"DD-r²SCAN": 0.02, "HISS": 0.07}, "Marcus's_barrier_eV": {"HSE06": 0.14, "DD-r²SCAN": 0.03, "HISS": 0.07, "r²SCAN": 0.23}, "absorbed_light_that_frees_the_carrier_eV": {"HSE06": 3.49, "DD-r²SCAN": 4.54, "HISS": 4.36, "r²SCAN": 3.14}, "direct_multiphonon_cross_section_at_300_K_cm²": {"HSE06": 2e-17, "DD-r²SCAN": 2.6e-15, "HISS": 4.6e-16, "r²SCAN": 4.1e-19}, "its_range_among_the_hybrids_in_decades": 2.1, "in_HSE06": {"coupling_eV_per_u½Å": 0.13, "coupling_taken_at": "Ca_Al–Si_Al(-2)", "Sommerfeld_factor_at_300_K": 0.011, "coefficient_at_300_K_cm³_per_s": 3.8e-10, "cross_section_cm²": {"150 K": 1.1e-18, "450 K": 1e-16}, "its_activation_energy_near_300_K_eV": 0.11}}, "hole_capture": {"reaction": "Ca_Al–Si_Al(-2) + h⁺ → Ca_Al–Si_Al(-1)", "centre": "attractive", "energy_released_eV": {"HSE06": 7.07, "DD-r²SCAN": 8.3, "HISS": 7.81, "r²SCAN": 6.43}, "barrier_rests_on_an_extended_curve_in": "r²SCAN", "barrier_on_the_curves_eV": {"HSE06": "over 2.5", "DD-r²SCAN": "over 2.5", "HISS": "over 2.5", "r²SCAN": "over 2.5"}, "Marcus's_barrier_eV": {"HSE06": "over 2.5", "DD-r²SCAN": "over 2.5", "HISS": "over 2.5", "r²SCAN": 2.22}, "emitted_light_eV": {"HSE06": 4.62, "DD-r²SCAN": 5.61, "HISS": 5.09, "r²SCAN": 4.01}, "its_width_at_0_K_eV": {"HSE06": 0.78, "DD-r²SCAN": 0.79, "HISS": 0.8, "r²SCAN": 0.77}, "doubts_on_the_cross_section": "An attractive centre often captures much faster through its hydrogen-like states.", "direct_multiphonon_cross_section_at_300_K_cm²": {"HSE06": "under 1e-24", "DD-r²SCAN": "under 1e-24", "HISS": "under 1e-24", "r²SCAN": "under 1e-24"}, "in_HSE06": {"coupling_eV_per_u½Å": 0.013, "coupling_taken_at": "Ca_Al–Si_Al(-1)", "Sommerfeld_factor_at_300_K": 31.0}}, "agreement_between_methods": {"the_level_lies": {"in the gap's upper half": "HSE06, DD-r²SCAN, HISS and r²SCAN"}, "the_lower_barrier_on_the_curves_is": {"the electron's": "HSE06, DD-r²SCAN, HISS and r²SCAN"}, "the_electron's_capture_is": {"not inverted": "HSE06, DD-r²SCAN, HISS and r²SCAN"}, "the_hole's_capture_is": {"inverted": "HSE06, DD-r²SCAN, HISS and r²SCAN"}, "range_of_λ_among_the_hybrids_as_percent_of_its_mean": 14}, "atoms_in_HSE06": {"orbital_that_takes_the_carrier": "By Löwdin's projections at x = 0.5 and one k-point, which can make like atoms differ, it has 50% on Si1 (mostly s), 10% on O9 (mostly p), 7% on O2 (mostly p), 5% on O10 (mostly p) and 5% on O3 (mostly p), and 2% on the half of the atoms that is furthest from the defect.", "bonds_and_near_distances_that_change_most_Å_from_-1_to_-2": ["O2–Al2 2.064 → 2.424", "Al2–O12 1.983 → 2.275", "O2–Al3 1.898 → 1.749", "Al4–O2 1.953 → 1.809", "O3–Si1 1.745 → 1.856", "Al1–O9 1.928 → 1.827"], "columns": "atom | place at x = 0, in Å from the defect's middle | move to x = 1, in Å | moments at x = 0 and 1, in μB | Bader charges likewise", "nearest_atoms": ["Ca1 | 1.24 -0.72 -0.59 | -0.04 0.04 0.03 | 0.00 0.00 | 1.53 1.54", "Si1 | -1.24 0.72 0.59 | -0.16 0.16 -0.07 | 0.43 0.00 | 2.50 1.79", "O1 | 0.28 1.05 -0.01 | -0.06 0.02 0.05 | 0.04 0.00 | -1.70 -1.69", "O2 | -2.10 2.05 -0.06 | 0.10 0.09 -0.38 | 0.04 0.00 | -1.74 -1.74", "O3 | -1.88 -0.75 -0.09 | 0.03 -0.05 -0.03 | 0.06 0.00 | -1.73 -1.74", "O4 | 3.19 -0.85 0.04 | -0.02 0.00 0.00 | 0.00 0.00 | -1.68 -1.68", "O5 | 0.11 -2.34 0.06 | 0.01 -0.01 -0.01 | 0.00 0.00 | -1.68 -1.68", "O6 | 2.02 -2.03 -2.27 | -0.01 0.00 0.01 | 0.00 0.00 | -1.69 -1.69", "O7 | 1.94 0.65 -2.27 | 0.00 0.00 0.01 | 0.00 0.00 | -1.69 -1.69", "O8 | -0.33 -0.75 -2.27 | 0.00 0.01 -0.01 | 0.00 0.00 | -1.69 -1.69", "O9 | -2.78 0.71 2.30 | -0.11 -0.01 0.40 | 0.11 0.00 | -1.69 -1.73", "O10 | -0.37 2.02 2.29 | 0.04 0.00 0.08 | 0.08 0.00 | -1.69 -1.70", "O11 | -0.40 -0.74 2.25 | -0.03 0.06 -0.02 | 0.09 0.00 | -1.69 -1.70", "Al1 | -1.17 0.66 3.36 | -0.03 -0.01 0.03 | 0.03 0.00 | 2.59 2.59", "Al2 | -3.59 2.03 1.37 | 0.15 -0.19 0.12 | 0.01 0.00 | 2.59 2.54", "Al3 | -1.14 3.46 -0.89 | 0.05 0.08 -0.09 | 0.00 0.00 | 2.59 2.58", "Al4 | -3.57 2.05 -1.35 | 0.03 0.06 -0.04 | 0.00 0.00 | 2.59 2.59", "O12 | -4.28 3.29 0.00 | 0.01 0.01 -0.06 | 0.00 0.00 | -1.73 -1.72"]}, "curves_in_HSE06": {"columns": "x | Q in u½Å | the cell's energy in eV above its own minimum, of Ca_Al–Si_Al(-1) | of Ca_Al–Si_Al(-2). Brackets mark a point that the curve leaves out, as one charge's electrons are changing their state there or before it, and a dash one that wasn't obtained.", "points": ["-0.87 | -3.20 | 2.633 | (4.494)", "-0.66 | -2.45 | 1.427 | (3.280)", "-0.46 | -1.68 | 0.626 | (2.432)", "-0.25 | -0.94 | 0.179 | (1.869)", "0.00 | 0.00 | 0.000 | 1.386", "0.25 | 0.92 | 0.144 | 0.972", "0.50 | 1.85 | 0.534 | 0.534", "0.75 | 2.77 | 1.156 | 0.157", "1.00 | 3.69 | 2.056 | 0.000", "1.25 | 4.60 | 3.248 | 0.183", "1.44 | 5.31 | 4.413 | 0.614", "1.65 | 6.10 | 5.912 | 1.408", "1.87 | 6.92 | 7.683 | 2.602"]}, "host_crystal": {"primitive_cell_Å": ["-4.7596 0.0000 0.0000", "2.3798 -4.1219 0.0000", "-2.3798 1.3740 4.3321"], "supercell_matrix": [[-2, -3, -1], [0, 2, -1], [3, 0, -1]], "nearest_image_Å": 12.7, "means_over_directions_in_r²SCAN": {"optical_permittivity": 3.1, "static_permittivity": 10.1, "mean_longitudinal_optical_phonon_meV": 108}, "masses_of_one_band_and_valley_in_HSE06": {"electron": {"density_of_states": 0.38, "harmonic_mean": 0.38}, "hole": {"density_of_states": 2.1, "harmonic_mean": 0.9}}}, "notes_on_the_results": {"notes_with_values_in_HSE06_unless_they_name_another_method": ["Ca_Al–Si_Al(-1) is never the lowest charge (a negative U), by at least 0.73 eV: 0 and -2 are equal at 7.32 eV from the valence band's edge.", "This Ca_Al–Si_Al(-2) lies 0.49 eV above the lowest that was found at that charge, and so is metastable. The level between the two charges' lowest states is at 6.58 eV from the valence band's edge."]}, "run_times": ["HSE06 relaxation and search for lower electronic states in our DFT code, 4 runs (190 atoms): 19 to 51 s each on one H100.", "HSE06 in our DFT code: both charges' relaxations, the points of both curves, and the searches for lower electronic states (190 atoms): 159 s on one H100.", "HSE06 relaxation of the perfect supercell, and band edges in the primitive cell, in our DFT code (190 atoms): 22 s on one H200.", "HSE06 electron–phonon couplings with the band edges in our DFT code (190 atoms): 105 s on one H100.", "DD-r²SCAN in our DFT code: both charges' relaxations, the points of both curves, and the searches for lower electronic states (190 atoms): 230 s on one H100.", "DD-r²SCAN relaxation of the perfect supercell, and band edges in the primitive cell, in our DFT code (190 atoms): 14 s on one H200.", "HISS in our DFT code: both charges' relaxations, the points of both curves, and the searches for lower electronic states (190 atoms): 226 s on one H100.", "HISS relaxation of the perfect supercell, and band edges in the primitive cell, in our DFT code (190 atoms): 28 s on one H200.", "r²SCAN in our DFT code: both charges' relaxations, the points of both curves, and the searches for lower electronic states (190 atoms): 668 s on 32 vCPUs (Intel Xeon 6975P-C).", "r²SCAN relaxation of the perfect supercell, and band edges in the primitive cell, in our DFT code (190 atoms): 12 s on 32 vCPUs (AMD EPYC)."]}